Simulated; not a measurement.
{"formula": "La2MgAlTe5", "space_group": "Cmc2_1", "property": "electric field gradients and quadrupole couplings", "method": {"name": "r²SCAN+rVV10", "program": "dft", "known_error": "In our tests on 74 crystals, 83 quadrupole couplings of various elements lay typically 10% from the measured ones, and within 25% four times in five, though small ones can be far off."}, "notes": ["The gradients are for atoms at rest. Vzz is the tensor's principal value of largest size. A coupling is the size of eQVzz/h, for the isotope's tabulated quadrupole moment Q (Stone, IAEA, INDC(NDS)-0833, 2021). A site's number counts its element's sites in the structure's order.", "Spin–orbit coupling is left out, which can move the gradients at and beside Te. In our tests it moved some heavy elements' by next to nothing, and Bi's in Bi₂Se₃ by over half."], "caution": "Some of these results are doubtful; see the notes after them.", "structure": {"cell": {"a": 4.344, "b": 19.307, "c": 13.036}, "sites": [["La", "4a", 0, 0.1165, 0], ["La", "4a", 0, 0.1292, 0.3681], ["Mg", "4a", 0, 0.208, 0.6583], ["Al", "4a", 0, 0.434, 0.2301], ["Te", "4a", 0, 0.0463, 0.6205], ["Te", "4a", 0, 0.2876, 0.0101], ["Te", "4a", 0, 0.3118, 0.3184], ["Te", "4a", 0, 0.3561, 0.6805], ["Te", "4a", 0, 0.5013, 0.4015]], "relaxed_in": "r²SCAN+rVV10", "starting_structure": "a calculated one from the Alexandria database"}, "values": {"sites": {"La1": {"Vzz_1e21_V_per_m2": 3.63, "asymmetry": 0.29, "isotope": "139La", "quadrupole_coupling_size_MHz": 18.1, "highest_NQR_line_MHz": 3.84}, "La2": {"Vzz_1e21_V_per_m2": -8.17, "asymmetry": 0.7, "isotope": "139La", "quadrupole_coupling_size_MHz": 40.7, "highest_NQR_line_MHz": 8.27}, "Mg": {"Vzz_1e21_V_per_m2": 0.28, "asymmetry": 0.27, "isotope": "25Mg", "quadrupole_coupling_size_MHz": 1.33, "highest_NQR_line_MHz": 0.393}, "Al": {"Vzz_1e21_V_per_m2": -0.83, "asymmetry": 0.55, "Vzz_axis": "along c", "isotope": "27Al", "quadrupole_coupling_size_MHz": 2.95, "highest_NQR_line_MHz": 0.839}, "Te1": {"Vzz_1e21_V_per_m2": 21.8, "asymmetry": 0.65}, "Te2": {"Vzz_1e21_V_per_m2": 6.91, "asymmetry": 0.94}, "Te3": {"Vzz_1e21_V_per_m2": 14.1, "asymmetry": 0.39}, "Te4": {"Vzz_1e21_V_per_m2": 3.23, "asymmetry": 0.3}, "Te5": {"Vzz_1e21_V_per_m2": 13.4, "asymmetry": 0.02}}}, "ground_state": {"method": "r²SCAN+rVV10", "program": "dft", "energy_above_hull_meV_per_atom": 93, "magnetic_order": "none"}, "notes_on_the_results": {"notes": ["By Löwdin's projections, Al's p orbital along the axis of Vzz holds 0.65 electrons, and the two across it 0.63 each on average. These counts move charge from anions to cations, so they compare only between sites with like neighbours, and to about 0.03 electron. In our tests an imbalance of under 0.2 electron followed the gradient poorly.", "At La1, La2, Mg, Te1, Te2, Te3, Te4 and Te5, a coarser mesh of k-points may change the gradient by up to a quarter, or by 0.04 × 10²¹ V/m² where it is small.", "Where the asymmetry is near 1, Vzz's sign and axis say little."]}, "run_times": {"this_property": ["r²SCAN+rVV10 single point with electric field gradients, 2 runs (18 atoms): 60 s (180 k-points) and 93 s (432 k-points) on 16 vCPUs (Intel Xeon).", "r²SCAN+rVV10 single point (18 atoms, 180 k-points): 76 s on 16 vCPUs (Intel Xeon).", "Together these used 61 vCPU-minutes."]}}